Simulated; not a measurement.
{"formula": "Zr2TiRu5B2", "space_group": "P4/mbm", "property": "orbital make-up of the electronic states", "method": {"name": "r²SCAN, with Löwdin's projections of the states", "program": "our DFT code", "known_error": "In our tests on 61 crystals, our DFT code and VASP agreed within 0.05 eV on a centre and 1 point on a share nine times in ten, but another choice of orbitals often changes a share by 10 to 60% of itself, and typically moves a centre by 0.1 eV, or by 0.3 for an early metal's d and 0.7 for a metal's p."}, "notes": ["Our DFT code projects the states on free atoms' orbitals, made orthogonal by Löwdin's method, and our own script averages over energy, so counts and shares are approximate.", "A shell's centre is the mean energy of the middle 80% of its filled states, over all its element's atoms, and its marks are the means around their 10% and 90% points. Its count includes its share of the bonds, so a formally empty shell has one too.", "Energies are from the Fermi level, and states are counted down to −12 eV, or −17 for Zr 4d, Ti 3d and B 2p. A shell may have gaps between its marks, so its centre is a mean and needn't be a level. Weight in a distant band can pull a mark far out, and the centre too.", "Densities of states are of both spins, and are converged to about 5%, except beside narrow peaks and in dips. Those at the Fermi level are averaged over about 0.1 eV, so beside a steep edge they take in its tail.", "The rest of the states lies in shells that aren't named, such as most elements' outer s, or in no orbital, as between the atoms. Most metals' empty p shells aren't projected on, so their neighbours' counts and shares take in part of that weight."], "values": {"filled_shells": {"Zr 4d": {"electrons_per_atom": 2.9, "centre_eV": -2.54, "lower_mark_eV": -5.2, "upper_mark_eV": -0.6}, "Ti 3d": {"electrons_per_atom": 2.7, "centre_eV": -2.03, "lower_mark_eV": -3.9, "upper_mark_eV": -0.6}, "Ru 4d": {"electrons_per_atom": 7.3, "centre_eV": -2.53, "lower_mark_eV": -4.9, "upper_mark_eV": -0.7}, "B 2p": {"electrons_per_atom": 2.4, "centre_eV": -3.97, "lower_mark_eV": -5.7, "upper_mark_eV": -1.1}}, "states_at_the_fermi_level_per_eV_per_atom": 0.53, "mean_states_per_eV_per_atom_in_ranges_from_the_fermi_level": {"−1.5 to 0 eV": 1.0, "−0.3 to 0 eV": 0.66, "0 to 0.3 eV": 0.38, "0 to 1.5 eV": 0.27}, "shares_at_the_fermi_level_percent": {"Ru 4d": 52, "Zr 4d": 16, "Ti 3d": 8, "B 2p": 7, "the rest": 17}, "states_at_the_fermi_level_per_eV_per_atom_of_its_element": {"Zr 4d": 0.43, "Ti 3d": 0.4, "Ru 4d": 0.56, "B 2p": 0.17}}, "structure": {"cell": {"a": 9.363, "c": 3.083}, "sites": [["Zr", "4g", 0.1752, 0.6752, 0], ["Ti", "2a", 0, 0, 0], ["Ru", "2c", 0, 0.5, 0.5], ["Ru", "8j", 0.0714, 0.2157, 0.5], ["B", "4g", 0.3765, 0.8765, 0]], "relaxed_in": "r²SCAN", "starting_structure": "a calculated one from the Alexandria database"}, "ground_state": {"method": "r²SCAN", "program": "our DFT code", "energy_above_hull_meV_per_atom": 0, "magnetic_order": "none"}, "notes_on_the_results": {"notes": ["Within 1.5 eV of the Fermi level the density of states, per eV and atom and averaged over about 0.1 eV, is highest (1.29) at −1.45 eV. Within 1.5 eV of the Fermi level it is lowest (0.12) at +0.90 eV."]}, "run_times": {"this_property": ["Our DFT code, r²SCAN single point with density of states (20 atoms, 192 k-points, 1,029-point k-mesh for the density of states): 36 s on 16 vCPUs (AMD EPYC)."]}}